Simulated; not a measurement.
{"formula": "Rb2NaDyF6", "space_group": "Fm-3m", "property": "effective masses", "method": {"name": "r²SCAN without spin–orbit coupling or phonons, as the bare bands' conductivity masses, averaged over each edge's carriers at 300 K", "program": "Our DFT code and BoltzTraP2 26.3.1"}, "notes": ["The distance to the next band is the least at one k-point, among the states within 0.1 eV of the edge.", "Real 4f levels, which are left out, can lie within the gap, and then take the place of a band edge.", "The remaining notes are on the crystal's structure and ground state.", "Dy is calculated as trivalent, with its 4f electrons held in the core, so their moment and levels are left out. Its PAW file is pslibrary's, regenerated with an added f projector that was set by agreement with VASP.", "The gap in r²SCAN is usually too narrow, but the 4f levels that are left out, above all Pr's and Tb's, can really lie inside a wide gap, and make the real one narrower still."], "caution": "Some of these results are doubtful; see the notes after them.", "structure": {"cell": {"a": 8.829}, "sites": [["Rb", "8c", 0.25, 0.25, 0.25], ["Na", "4a", 0, 0, 0], ["Dy", "4b", 0.5, 0.5, 0.5], ["F", "24e", 0.2553, 0, 0]], "relaxed_in": "r²SCAN", "starting_structure": "a calculated one from the Alexandria database"}, "values": {"electron_mass_mₑ": 0.51, "electron_density_of_states_mass_mₑ": 0.51, "effective_density_of_conduction_states_at_300_K_per_cm3": 9.1e+18, "conduction_bottom_at": "Γ", "distance_to_the_next_conduction_band_eV": 1.76, "hole_mass_mₑ": 6.5, "hole_density_of_states_mass_mₑ": 21, "effective_density_of_valence_states_at_300_K_per_cm3": 2.4e+21, "valence_top_at": "Γ", "distance_to_the_next_valence_band_eV": 0.0}, "ground_state": {"method": "r²SCAN", "program": "our DFT code", "energy_above_hull_meV_per_atom": 0, "magnetic_order_without_4f_moments": "none"}, "notes_on_the_results": {"notes": ["Three bands meet at the valence top, to within 5 meV."], "on_the_method": {"known_error": "We have no test on bands as narrow as its holes', whose masses depend strongly on the functional, and whose real carriers often hop as small polarons."}}, "run_times": {"this_property": ["Our DFT code, r²SCAN single point with band energies, 4 runs (10 atoms, 4×4×4 k-mesh): from 5 s (bands at 1 k-point) to 18 s (bands at 66 k-points) on 4 vCPUs (Intel Xeon), summing to 47 s.", "Our DFT code, r²SCAN single point with band energies, 2 runs (10 atoms, 4×4×4 k-mesh, bands at 320 k-points): 10 to 11 s each on 16 vCPUs (Intel Xeon).", "BoltzTraP2, band interpolation and Boltzmann transport (10 atoms, 10 bands, 169 irreducible k-points): 7 s on 4 vCPUs (AMD EPYC).", "Together these used 9.2 vCPU-minutes."]}}